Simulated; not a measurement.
{"formula": "CuSe2O5", "space_group": "Pbcn", "property": "magnetic ground state among collinear orders", "method": {"name": "r²SCAN+U (U = 3 eV on Cu)", "program": "dft", "known_error": "It can choose the wrong order, or give one to a crystal that really has none, and on three antiferromagnets of divalent Cu in our tests, r²SCAN with a U made the strongest coupling 1.3 to 1.9 times the measured one. Its competing phases and elements may have used any of our builds. Put on one zero, their energies agreed within 0.13 meV per atom in nine of ten, but about one magnetic run in fifty ended in another state."}, "notes": ["The moments are spins alone, and a site's is that within a sphere whose radius is about 0.4 of its atom's shortest bond.", "A label such as O2 counts that element's sites, in the structure's order.", "In our tests on ten oxides and oxychlorides of divalent Cu, the gap in r²SCAN with a U missed measured ones by 0.4 eV on average, and was from 1.0 too narrow to 0.4 too wide."], "caution": "Some of these results are doubtful; see the notes after them.", "structure": {"cell": {"a": 6.706, "b": 10.725, "c": 5.864}, "sites": [["Cu", "4c", 0, 0.0647, 0.25], ["Se", "8d", 0.1281, 0.3459, 0.0172], ["O", "4c", 0, 0.4285, 0.25], ["O", "8d", 0.1594, 0.0657, 0.5289], ["O", "8d", 0.1977, 0.2142, 0.1437]], "relaxed_in": "r²SCAN+U (U = 3 eV on Cu)", "starting_structure": "a calculated one from the Alexandria database"}, "values": {"magnetic_order": "antiferromagnetic", "kind_of_order_is_decided_in_this_method": true, "net_moment_μB_per_formula_unit": 0.0, "site_moments_μB": {"Cu": [0.75, -0.75], "O2": [0.04, -0.04]}, "list_of_orders": [{"order": "the ground state's order (spins opposed in all of the Cu–Cu pairs at 3.24 Å, half at 5.97 Å and half at 6.32 Å)", "energy_meV_per_magnetic_atom": -9.4}, {"order": "spins opposed in all of the Cu–Cu pairs at 3.24 Å, none at 5.97 Å and all at 6.32 Å", "energy_meV_per_magnetic_atom": -8.4}, {"order": "spins opposed in all of the Cu–Cu pairs at 3.24 Å, all at 5.97 Å and none at 6.32 Å", "energy_meV_per_magnetic_atom": -8.1}, {"order": "spins opposed in half of the Cu–Cu pairs at 3.24 Å, half at 5.97 Å and all at 6.32 Å", "energy_meV_per_magnetic_atom": -5.6}, {"order": "parallel spins", "energy_meV_per_magnetic_atom": 0}]}, "ground_state": {"method": "r²SCAN+U", "program": "dft", "energy_above_hull_meV_per_atom": 21}, "notes_on_the_results": {"notes": ["By their coarse meshes of k-points, the list's energies can be several meV off.", "The crystal lies 21 meV per atom above another structure of this formula, a measured one (COD 2211417) in space group C2/c.", "Spins are opposed in all of the Cu–Cu pairs at 3.24 Å. The spins form (102) layers 1.3 Å apart, two up and two down.", "This is the lowest state found from 12 collinear starts. The list's distances and energies, per Cu, are from rougher runs with fewer k-points, on the structure relaxed from parallel spins. With the full k-points, and relaxed only where that promised a gain, this state lies 9.4 meV per Cu below parallel spins. Relaxing this order promised next to no gain, so its structure is the one to which the parallel start relaxed. The list leaves out further states, from −5.5 up.", "The electrons with a U may settle in several states, and this is the lowest that a search found in this cell."]}}